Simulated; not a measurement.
{"formula": "Cs3K2NpO6", "space_group": "C2/m", "property": "band gap", "method": {"name": "HSE06, without phonons or spin–orbit coupling, but for the values that name the coupling", "program": "dft", "known_error": "In our three tests on gaps that end in an empty f level, HSE06 without spin–orbit coupling lay 0 to 1.1 eV above the measured optical gap."}, "notes": ["The change that spin–orbit coupling makes to the gap is from HSE06 made self-consistent with it.", "Coordinates of k are in the reciprocal axes of the conventional cell."], "values": {"band_gap_eV": 3.28, "gap_type": "indirect, but nearly direct", "valence_top_at": "zone-boundary point k = (0.5, 0.5, −0.5)", "conduction_bottom_at": "zone-boundary point k = (0, 1, 0.5)", "least_direct_gap_eV": 3.3, "least_direct_gap_at": "zone-boundary point k = (0.5, 0.5, −0.5)", "band_gap_with_spin_orbit_eV": 2.89, "least_direct_gap_with_spin_orbit_eV": 2.92}, "structure": {"cell": {"a": 6.655, "b": 11.506, "c": 6.906, "beta": 107.85}, "sites": [["Cs", "2a", 0, 0, 0], ["Cs", "4g", 0, 0.3268, 0], ["K", "4h", 0, 0.1661, 0.5], ["Np", "2d", 0, 0.5, 0.5], ["O", "4i", 0.313, 0, 0.6868], ["O", "8j", 0.1843, 0.3754, 0.6756]], "relaxed_in": "r²SCAN", "starting_structure": "a calculated one from the Alexandria database"}, "ground_state": {"method": "r²SCAN", "program": "dft", "energy_above_hull_meV_per_atom": 7, "band_gap_eV": 1.57, "band_gap_with_spin_orbit_eV": 1.24, "magnetic_order": "none"}, "run_times": {"this_property": ["HSE06 single point with band energies, 2 runs (12 atoms): 36 s (3×3×3 k-mesh, bands at 3 k-points) and 51 s (36 k-points, bands at 4 k-points) on 16 vCPUs.", "HSE06+SOC single point with band energies (12 atoms, 3×3×3 k-mesh, bands at 3 k-points): 5.6 min on 16 vCPUs (Intel Xeon).", "Together these used 1.9 vCPU-hours."]}}